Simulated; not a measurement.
{"series": "Core levels of the products of the adsorption of AlMe3 on amorphous Al₂O₃", "what_changes": "how the surface is ended", "about": "These values are gathered from the members' own records, and the series may have further members that aren't given here. A pair of members is compared in the methods that have both. The methods disagree on it if two put it in opposite orders, each by more than any stated margin, and it's otherwise too close to tell if one is within that margin. Signs are counted likewise. A percentage is null where the mean size is within the margin. Agreement between methods doesn't show that they're right.", "quantities": [{"quantity": "Al 2p3/2 binding energy from the clean face's vacuum level, in eV", "methods_and_checks": ["Plane-wave PAW DFT in VASP 6.6.1, as the difference of total energies with and without a core hole, corrected on a surface for the hole's periodic images. Each functional takes the same structure, which r²SCAN+rVV10 in our DFT code relaxed, mostly from a learned potential's proposal. Each element's binding energies are tied to one measured line, so the functionals' agreement on their size shows little, and it's their changes between members that test them. The runs have a frozen core, and on our test molecules r²SCAN's 2p shifts of Al, Si, P and S were on average 6 to 7% larger than all-electron PySCF's, by up to 0.6 eV, and some metals' were off by as large a share or more. A small shift whose initial- and final-state parts nearly cancel can be off by a larger one. A member with unlike atoms of an element gives the sort that its note names. Unless the quantity names an element, that atom can be of another element from one member to the next, as the one that binds comes first. Outside metals each face has its own zero, its vacuum level, so a change of binding energy between faces includes that of their potentials, and spectra wouldn't show it as it stands. Members can differ in their site and coverage, and their own records have the known errors."], "members": [{"member": "bare amorphous Al₂O₃", "note": "2p3/2 of Al in C2H6Al, bonded to 2 C, and to 2 O of the surface; its sort is unchecked against measurements", "r²SCAN": 80.04, "HSE06": 80.0, "PBEsol": 79.87}, {"member": "amorphous Al₂O₃ with 7.2 F per nm²", "note": "2p3/2 of Al in C2H6Al, bonded to 2 C, and to 2 F of the surface; its sort is unchecked against measurements", "r²SCAN": 80.87, "HSE06": 80.87, "PBEsol": 80.67}, {"member": "amorphous Al₂O₃ with 7.2 OH per nm²", "note": "2p3/2 of Al in C2H6Al, bonded to 2 C, and to 2 O of the surface; its sort is unchecked against measurements", "r²SCAN": 78.35, "HSE06": 78.31, "PBEsol": 78.19}], "agreement": {"margin": 0.1, "all methods": {"on_each_member's_sign": {"agree": 3, "disagree": 0}, "on_each_pair's_order": {"agree": 3, "disagree": 0}}, "HSE06 against r²SCAN": {"on_each_member's_sign": {"agree": 3, "disagree": 0}, "on_each_pair's_order": {"agree": 3, "disagree": 0}, "mean_difference": -0.0267, "mean_absolute_difference_as_percent_of_the_mean_size": 0.0, "mean_absolute_difference_in_changes_between_members_as_percent_of_their_mean_size": 1.6}, "PBEsol against r²SCAN": {"on_each_member's_sign": {"agree": 3, "disagree": 0}, "on_each_pair's_order": {"agree": 3, "disagree": 0}, "mean_difference": -0.177, "mean_absolute_difference_as_percent_of_the_mean_size": 0.2, "mean_absolute_difference_in_changes_between_members_as_percent_of_their_mean_size": 1.6}}}, {"quantity": "shift from free AlMe3's Al bonded to 3 C, in eV", "methods_and_checks": ["Plane-wave PAW DFT in VASP 6.6.1, as the difference of total energies with and without a core hole, corrected on a surface for the hole's periodic images. Each functional takes the same structure, which r²SCAN+rVV10 in our DFT code relaxed, mostly from a learned potential's proposal. Each element's binding energies are tied to one measured line, so the functionals' agreement on their size shows little, and it's their changes between members that test them. The runs have a frozen core, and on our test molecules r²SCAN's 2p shifts of Al, Si, P and S were on average 6 to 7% larger than all-electron PySCF's, by up to 0.6 eV, and some metals' were off by as large a share or more. A small shift whose initial- and final-state parts nearly cancel can be off by a larger one. A member with unlike atoms of an element gives the sort that its note names. Unless the quantity names an element, that atom can be of another element from one member to the next, as the one that binds comes first. Outside metals each face has its own zero, its vacuum level, so a change of binding energy between faces includes that of their potentials, and spectra wouldn't show it as it stands. Members can differ in their site and coverage, and their own records have the known errors."], "members": [{"member": "bare amorphous Al₂O₃", "note": "2p3/2 of Al in C2H6Al, bonded to 2 C, and to 2 O of the surface; counted from free AlMe3's Al bonded to 3 C; its sort is unchecked against measurements", "r²SCAN": 0.7, "HSE06": 0.7, "PBEsol": 0.55}, {"member": "amorphous Al₂O₃ with 7.2 F per nm²", "note": "2p3/2 of Al in C2H6Al, bonded to 2 C, and to 2 F of the surface; counted from free AlMe3's Al bonded to 3 C; its sort is unchecked against measurements", "r²SCAN": 1.53, "HSE06": 1.57, "PBEsol": 1.35}, {"member": "amorphous Al₂O₃ with 7.2 OH per nm²", "note": "2p3/2 of Al in C2H6Al, bonded to 2 C, and to 2 O of the surface; counted from free AlMe3's Al bonded to 3 C; its sort is unchecked against measurements", "r²SCAN": -0.99, "HSE06": -0.99, "PBEsol": -1.13}], "agreement": {"margin": 0.1, "all methods": {"on_each_member's_sign": {"agree": 3, "disagree": 0}, "on_each_pair's_order": {"agree": 3, "disagree": 0}}, "HSE06 against r²SCAN": {"on_each_member's_sign": {"agree": 3, "disagree": 0}, "on_each_pair's_order": {"agree": 3, "disagree": 0}, "mean_difference": 0.0133, "mean_absolute_difference_as_percent_of_the_mean_size": 1.2, "mean_absolute_difference_in_changes_between_members_as_percent_of_their_mean_size": 1.6}, "PBEsol against r²SCAN": {"on_each_member's_sign": {"agree": 3, "disagree": 0}, "on_each_pair's_order": {"agree": 3, "disagree": 0}, "mean_difference": -0.157, "mean_absolute_difference_as_percent_of_the_mean_size": 14.6, "mean_absolute_difference_in_changes_between_members_as_percent_of_their_mean_size": 1.6}}}, {"quantity": "C 1s binding energy from the clean face's vacuum level, in eV", "methods_and_checks": ["Plane-wave PAW DFT in VASP 6.6.1, as the difference of total energies with and without a core hole, corrected on a surface for the hole's periodic images. Each functional takes the same structure, which r²SCAN+rVV10 in our DFT code relaxed, mostly from a learned potential's proposal. Each element's binding energies are tied to one measured line, so the functionals' agreement on their size shows little, and it's their changes between members that test them. The runs have a frozen core, and on our test molecules r²SCAN's 2p shifts of Al, Si, P and S were on average 6 to 7% larger than all-electron PySCF's, by up to 0.6 eV, and some metals' were off by as large a share or more. A small shift whose initial- and final-state parts nearly cancel can be off by a larger one. A member with unlike atoms of an element gives the sort that its note names. Unless the quantity names an element, that atom can be of another element from one member to the next, as the one that binds comes first. Outside metals each face has its own zero, its vacuum level, so a change of binding energy between faces includes that of their potentials, and spectra wouldn't show it as it stands. Members can differ in their site and coverage, and their own records have the known errors."], "members": [{"member": "bare amorphous Al₂O₃", "note": "1s of C in CH3, bonded to 3 H, and to Al of the surface; its sort is unchecked against measurements", "r²SCAN": 288.78, "HSE06": 288.83, "PBEsol": 288.87}, {"member": "amorphous Al₂O₃ with 7.2 F per nm²", "note": "1s of C in CH3, bonded to 3 H, and to Al of the surface; its sort is unchecked against measurements", "r²SCAN": 289.81, "HSE06": 289.87, "PBEsol": 289.85}, {"member": "amorphous Al₂O₃ with 7.2 OH per nm²", "note": "1s of C in CH3, bonded to 3 H, and to Al of the surface; its sort is unchecked against measurements", "r²SCAN": 287.64, "HSE06": 287.69, "PBEsol": 287.73}], "agreement": {"margin": 0.1, "all methods": {"on_each_member's_sign": {"agree": 3, "disagree": 0}, "on_each_pair's_order": {"agree": 3, "disagree": 0}}, "HSE06 against r²SCAN": {"on_each_member's_sign": {"agree": 3, "disagree": 0}, "on_each_pair's_order": {"agree": 3, "disagree": 0}, "mean_difference": 0.0533, "mean_absolute_difference_as_percent_of_the_mean_size": 0.0, "mean_absolute_difference_in_changes_between_members_as_percent_of_their_mean_size": 0.5}, "PBEsol against r²SCAN": {"on_each_member's_sign": {"agree": 3, "disagree": 0}, "on_each_pair's_order": {"agree": 3, "disagree": 0}, "mean_difference": 0.0733, "mean_absolute_difference_as_percent_of_the_mean_size": 0.0, "mean_absolute_difference_in_changes_between_members_as_percent_of_their_mean_size": 2.3}}}, {"quantity": "shift from free AlMe3's C bonded to 3 H and Al, in eV", "methods_and_checks": ["Plane-wave PAW DFT in VASP 6.6.1, as the difference of total energies with and without a core hole, corrected on a surface for the hole's periodic images. Each functional takes the same structure, which r²SCAN+rVV10 in our DFT code relaxed, mostly from a learned potential's proposal. Each element's binding energies are tied to one measured line, so the functionals' agreement on their size shows little, and it's their changes between members that test them. The runs have a frozen core, and on our test molecules r²SCAN's 2p shifts of Al, Si, P and S were on average 6 to 7% larger than all-electron PySCF's, by up to 0.6 eV, and some metals' were off by as large a share or more. A small shift whose initial- and final-state parts nearly cancel can be off by a larger one. A member with unlike atoms of an element gives the sort that its note names. Unless the quantity names an element, that atom can be of another element from one member to the next, as the one that binds comes first. Outside metals each face has its own zero, its vacuum level, so a change of binding energy between faces includes that of their potentials, and spectra wouldn't show it as it stands. Members can differ in their site and coverage, and their own records have the known errors."], "members": [{"member": "bare amorphous Al₂O₃", "note": "1s of C in CH3, bonded to 3 H, and to Al of the surface; counted from free AlMe3's C bonded to 3 H and Al; its sort is unchecked against measurements", "r²SCAN": -0.67, "HSE06": -0.65, "PBEsol": -0.67}, {"member": "amorphous Al₂O₃ with 7.2 F per nm²", "note": "1s of C in CH3, bonded to 3 H, and to Al of the surface; counted from free AlMe3's C bonded to 3 H and Al; its sort is unchecked against measurements", "r²SCAN": 0.35, "HSE06": 0.39, "PBEsol": 0.31}, {"member": "amorphous Al₂O₃ with 7.2 OH per nm²", "note": "1s of C in CH3, bonded to 3 H, and to Al of the surface; counted from free AlMe3's C bonded to 3 H and Al; its sort is unchecked against measurements", "r²SCAN": -1.82, "HSE06": -1.78, "PBEsol": -1.81}], "agreement": {"margin": 0.1, "all methods": {"on_each_member's_sign": {"agree": 3, "disagree": 0}, "on_each_pair's_order": {"agree": 3, "disagree": 0}}, "HSE06 against r²SCAN": {"on_each_member's_sign": {"agree": 3, "disagree": 0}, "on_each_pair's_order": {"agree": 3, "disagree": 0}, "mean_difference": 0.0333, "mean_absolute_difference_as_percent_of_the_mean_size": 3.5, "mean_absolute_difference_in_changes_between_members_as_percent_of_their_mean_size": 0.9}, "PBEsol against r²SCAN": {"on_each_member's_sign": {"agree": 3, "disagree": 0}, "on_each_pair's_order": {"agree": 3, "disagree": 0}, "mean_difference": -0.01, "mean_absolute_difference_as_percent_of_the_mean_size": 1.8, "mean_absolute_difference_in_changes_between_members_as_percent_of_their_mean_size": 2.3}}}, {"quantity": "shift from the substrate's own line, of a surface atom that the species has changed, in eV", "methods_and_checks": ["Plane-wave PAW DFT in VASP 6.6.1, as the difference of total energies with and without a core hole, corrected on a surface for the hole's periodic images. Each functional takes the same structure, which r²SCAN+rVV10 in our DFT code relaxed, mostly from a learned potential's proposal. Each element's binding energies are tied to one measured line, so the functionals' agreement on their size shows little, and it's their changes between members that test them. The runs have a frozen core, and on our test molecules r²SCAN's 2p shifts of Al, Si, P and S were on average 6 to 7% larger than all-electron PySCF's, by up to 0.6 eV, and some metals' were off by as large a share or more. A small shift whose initial- and final-state parts nearly cancel can be off by a larger one. A member with unlike atoms of an element gives the sort that its note names. Unless the quantity names an element, that atom can be of another element from one member to the next, as the one that binds comes first. Outside metals each face has its own zero, its vacuum level, so a change of binding energy between faces includes that of their potentials, and spectra wouldn't show it as it stands. Members can differ in their site and coverage, and their own records have the known errors."], "members": [{"member": "bare amorphous Al₂O₃", "note": "1s of surface O bonded to 2 Al, and to Al of the species; its sort is unchecked against measurements", "r²SCAN": 0.42, "HSE06": 0.44, "PBEsol": 0.43}, {"member": "amorphous Al₂O₃ with 7.2 F per nm²", "note": "2p3/2 of surface Al bonded to 2 O and F, and to C of the species; its sort is unchecked against measurements", "r²SCAN": -0.46, "HSE06": -0.49, "PBEsol": -0.41}, {"member": "amorphous Al₂O₃ with 7.2 OH per nm²", "note": "2p3/2 of surface Al bonded to 4 O, and to C of the species; its sort is unchecked against measurements", "r²SCAN": -0.26, "HSE06": -0.25, "PBEsol": -0.23}], "agreement": {"margin": 0.1, "all methods": {"on_each_member's_sign": {"agree": 3, "disagree": 0}, "on_each_pair's_order": {"agree": 3, "disagree": 0}}, "HSE06 against r²SCAN": {"on_each_member's_sign": {"agree": 3, "disagree": 0}, "on_each_pair's_order": {"agree": 3, "disagree": 0}, "mean_difference": 0.0, "mean_absolute_difference_as_percent_of_the_mean_size": 5.3, "mean_absolute_difference_in_changes_between_members_as_percent_of_their_mean_size": 5.7}, "PBEsol against r²SCAN": {"on_each_member's_sign": {"agree": 3, "disagree": 0}, "on_each_pair's_order": {"agree": 3, "disagree": 0}, "mean_difference": 0.03, "mean_absolute_difference_as_percent_of_the_mean_size": 7.9, "mean_absolute_difference_in_changes_between_members_as_percent_of_their_mean_size": 4.5}}}]}